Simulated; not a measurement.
{"formula": "V4AlSn", "space_group": "P4/mmm", "property": "plasma frequency and Fermi velocity", "method": {"name": "r²SCAN", "program": "The DFT code and BoltzTraP2 26.3.1", "known_error": "In our tests on 28 metals, its plasma frequencies missed the measured ones by 13% in the median and were mostly too high, most of all in the magnets Fe and FeSn, at 1.7 and 2.6 times the measured."}, "notes": ["BoltzTraP2 interpolated the bands from 528 irreducible k-points. The sums over the Fermi surface are at 300 K, without spin–orbit coupling. The plasma frequency is Drude's, unscreened. All electrons are taken to have one mean free path λ, which isn't calculated. Correlations that make electrons heavier are left out.", "These are the figures of the magnetic order that is given, and can change much with that order.", "The remaining notes are on the crystal's structure and ground state.", "r²SCAN can give a metal moments that are too large, or that the real one lacks, and can choose the wrong order."], "caution": "The crystal's structure or ground state is in some doubt; see the notes after the results.", "values": {"plasma_frequency_eV": 2.06, "rms_fermi_velocity_1e5_m_per_s": 1.57, "resistivity_times_mean_free_path_1e-16_ohm_m2": 20.3, "lowest_plasma_frequency_eV": 0.91, "highest_plasma_frequency_eV": 2.45, "resistivity_times_mean_free_path_along_best_axis_1e-16_ohm_m2": 14.6, "resistivity_times_mean_free_path_along_worst_axis_1e-16_ohm_m2": 92.8}, "structure": {"cell": {"a": 3.242, "c": 8.763}, "sites": [["V", "2g", 0, 0, 0.3109], ["V", "2h", 0.5, 0.5, 0.1705], ["Al", "1a", 0, 0, 0], ["Sn", "1d", 0.5, 0.5, 0.5]], "relaxed_in": "r²SCAN", "starting_structure": "a calculated one from the Open Quantum Materials Database"}, "ground_state": {"method": "r²SCAN", "program": "dft", "energy_above_hull_meV_per_atom": 54, "magnetic_order": "antiferromagnetic"}, "notes_on_the_results": {"notes": ["The plasma frequency is 2.45 eV in the ab plane and 0.91 along c, with a root mean square of 2.06. On their own k-mesh, these sums have 1.02 states per eV and atom at the Fermi level.", "The resistivity times λ is 14.6 × 10⁻¹⁶ Ω m² in the ab plane and 92.8 along c, with a harmonic mean of 20.3.", "The remaining notes are on the crystal's structure and ground state.", "Another structure of this formula, one from Alexandria in space group Cmmm, lies 16 meV per atom below the crystal."]}, "run_times": {"this_property": ["r²SCAN single point with band energies (6 atoms, 968 k-points, bands at 90 k-points, spin-polarised): 34 s on 4 vCPUs (AMD EPYC).", "r²SCAN single point with band energies, 4 runs (6 atoms, 968 k-points, spin-polarised): from 15 s (bands at 528 k-points) to 22 s (bands at 320 k-points) on 16 vCPUs (AMD EPYC), summing to 71 s.", "BoltzTraP2, band interpolation and Boltzmann transport, 3 runs (6 atoms, 12 bands): from 7 s (90 irreducible k-points) to 9 s (528 irreducible k-points) on 4 vCPUs (AMD EPYC), summing to 23 s.", "Together these used 23 vCPU-minutes."]}}